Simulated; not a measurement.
{"formula": "LaInGe", "space_group": "Cmcm", "property": "Bader charges", "method": {"name": "r²SCAN, with Bader's analysis of the density", "program": "our DFT code", "known_error": "In our tests on over 100 crystals, our DFT code's and VASP's mean charges of an element differed by 0.01 e in the median, and by about 0.3 e at most, in perchlorates, where our DFT code's match a calculation with all the electrons."}, "notes": ["A Bader charge is not an oxidation state: in a salt it's usually smaller, and in an alloy it also counts how the atoms share the space.", "Our own script averages the atoms' charges, and gives any maximum of the density on a bond between two like atoms of a non-metal or metalloid to those atoms.", "Electrons between the atoms, as in an electride, count as an atom's unless the density has a maximum there."], "values": {"mean_charges_e": {"La": 1.39, "In": -0.22, "Ge": -1.17}, "mean_basin_volumes_Å3": {"La": 23.9, "In": 25.8, "Ge": 27.7}}, "structure": {"cell": {"a": 4.499, "b": 11.034, "c": 6.239}, "sites": [["La", "4c", 0, 0.3153, 0.25], ["In", "4a", 0, 0, 0], ["Ge", "4c", 0, 0.6148, 0.25]], "relaxed_in": "r²SCAN", "starting_structure": "a calculated one from the Alexandria database"}, "ground_state": {"method": "r²SCAN", "program": "our DFT code", "energy_above_hull_meV_per_atom": 46, "magnetic_order": "none"}, "run_times": {"this_property": ["Our DFT code, r²SCAN single point with Bader charges (6 atoms, 600 k-points): 26 s on 4 vCPUs (AMD EPYC)."]}}